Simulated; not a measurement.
{"formula": "Ba4Se2IBr", "space_group": "P2/m", "property": "optical response and colour of a metal", "method": {"name": "r²SCAN+rVV10", "program": "dft", "known_error": "In our tests on 21 metals, its reflectance near 633 nm missed the measured one by 4 percentage points in the median, but by 19 to 28 in copper, TiN and AuAl₂, and in an earlier test by 38 in VN."}, "notes": ["The spectrum is that of independent particles, without local fields or spin–orbit coupling. The free electrons' damping isn't calculated, but taken as 0.1 eV. The transitions between bands are smeared by 0.1 eV, and their lifetimes, which would smooth peaks and dips, are left out.", "A reflectance is a flat surface's at normal incidence, and the colour is that of its mirror reflection in daylight. They and ε are means over polarisations. The film is free-standing and has that mean ε, and the sunlight is AM1.5G. The sphere is far smaller than the wavelength, and a value for a range is a mean over photon energy. The dip is the lowest clear local minimum from 390 to 750 nm, and its place is only rough.", "The lowest plasmon is taken as the first energy at which ε₁ rises through zero with an ε₂ under 2, or under 5 if that zero is sharp. The strongest peak of energy loss can lie far higher."], "values": {"unscreened_plasma_energy_of_free_electrons_eV": 3.41, "least_unscreened_plasma_energy_over_polarisations_eV": 3.31, "polarisation_of_plasmon_and_onset": "none, as they are those of the mean ε", "lowest_plasmon_eV": 1.87, "interband_onset_eV": null, "width_of_clear_window_above_plasmon_eV": 1.99, "reflectance_percent": {"450 nm": 5, "550 nm": 2, "633 nm": 8, "650 nm": 14}, "permittivity_at_633_nm": {"ε1": 0.37, "ε2": 0.68}, "dip_in_reflectance": {"wavelength_nm": 560, "reflectance_percent": 2}, "interband_ε2": {"0.5 eV": 10, "0.75 eV": 3.5, "1 eV": 1.5, "1.25 eV": 0.75, "1.5 eV": 0.54, "2 eV": 0.53, "3 eV": 0.29, "5 eV": 3.0}, "colour_CIELAB": {"L*": 21, "a*": 23, "b*": -10, "C*": 25}, "sunlight_absorbed_by_an_opaque_piece_percent": 55, "daylight_through_a_10_nm_film_percent": 93, "width_of_hyperbolic_range_eV": 0.0, "absorption_of_a_small_sphere_in_water_um2_per_um3": {"400 to 700 nm": 5.6, "700 to 1350 nm": 42}, "mean_interband_ε2_from_800_to_2500_nm": 2.5}, "structure": {"cell": {"a": 8.118, "b": 4.69, "c": 8.251, "beta": 109.15}, "sites": [["Ba", "2m", 0.2635, 0, 0.7769], ["Ba", "2n", 0.2465, 0.5, 0.2259], ["Se", "1a", 0, 0, 0], ["Se", "1e", 0.5, 0.5, 0], ["I", "1f", 0, 0.5, 0.5], ["Br", "1g", 0.5, 0, 0.5]], "relaxed_in": "r²SCAN+rVV10", "starting_structure": "a calculated one from the Alexandria database"}, "ground_state": {"method": "r²SCAN+rVV10", "program": "dft", "energy_above_hull_meV_per_atom": 15, "magnetic_order": "none"}, "notes_on_the_results": {"notes": ["The free electrons' plasma energy is 3.41 eV (3.5 nearly perpendicular to the bc plane, 3.4 along b and 3.3 at 4° from c). With the transitions between bands, the lowest plasmon lies at 1.87 eV, where the mean ε₁ rises through zero and ε₂, with the free electrons' part, is 0.70.", "Up to 8 eV, the mean ε₂ of the transitions between bands has a local peak of 5.9 at 6.7 eV. It is already over 1 at 0.3 eV, the lowest energy that is looked at, so no onset is given. But it falls under 1 higher up. Counting only energies below 5 eV, it stays there longest from 1.14 eV, and that stretch ends at 3.87 eV. It stays under 1 from the plasmon up to 3.87 eV, which is a clear window of 1.99 eV.", "Between 0.5 and 5 eV, a small sphere of it in water absorbs with its most prominent peak at 1.42 eV, where its cross-section for each volume is 151 μm² per μm³ and ε is −3.5 + 0.91i. The sphere's plasmon needs ε₁ near −3.5 and a small ε₂."]}, "run_times": {"this_property": ["r²SCAN+rVV10 single point with independent-particle optics (8 atoms, 224 k-points, 112-point k-mesh for the optics, 148 bands, k·p interpolation between the k-points): 45 s on 16 vCPUs (Intel Xeon)."]}}